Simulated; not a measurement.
{"formula": "KCuAuBr6", "space_group": "P1", "property": "band gap", "method": {"name": "HSE06, without phonons or spin–orbit coupling, but for the values that name the coupling", "program": "dft", "known_error": "In our tests on 44 magnetic insulators of 3d metals, HSE06 missed the measured gap, mostly an edge of absorption, by 0.7 eV on average, and was usually too wide."}, "notes": ["Whether the gap is direct is judged in the zone of the magnetic cell, which is twice as large as the crystal's primitive cell and folds its bands.", "That is with the moments along c, and is only an estimate, since a magnet's band edges may be other states in the two methods.", "The remaining notes are on the crystal's structure and ground state.", "r²SCAN binds monovalent Cu in halides too weakly against divalent Cu and the metal, by 0.3 to 0.5 eV for each Cu atom in our tests against measurement. So it makes the real CuCl, CuBr and CuI unstable, and halides with less Cu too stable.", "r²SCAN+rVV10 can choose the wrong magnetic order, or give one to a crystal that really has none."], "caution": "The crystal's structure or ground state is in some doubt; see the notes after the results.", "values": {"band_gap_eV": 1.86, "gap_type": "indirect", "least_direct_gap_eV": 1.91, "band_gap_with_spin_orbit_eV": 1.83, "sizes_of_the_largest_moments_within_atomic_spheres_μB": {"Cu": 0.55}}, "structure": {"cell": {"a": 5.249, "b": 6.021, "c": 9.331, "alpha": 92.78, "beta": 91.77, "gamma": 106.68}, "sites": [["K", "1a", 0, 0, 0], ["Cu", "1a", 0.77, 0.5224, 0.2976], ["Au", "1a", 0.4299, 0.5778, 0.6173], ["Br", "1a", 0.2074, 0.7179, 0.2328], ["Br", "1a", 0.4196, 0.2645, 0.4337], ["Br", "1a", 0.4611, 0.9012, 0.7914], ["Br", "1a", 0.6235, 0.3381, 0.0695], ["Br", "1a", 0.8284, 0.8015, 0.4996], ["Br", "1a", 1.0285, 0.3491, 0.7235]], "relaxed_in": "r²SCAN+rVV10", "starting_structure": "a calculated one from the Alexandria database"}, "ground_state": {"method": "r²SCAN+rVV10", "program": "dft", "energy_above_hull_meV_per_atom": 72, "band_gap_eV": 0.84, "band_gap_with_spin_orbit_eV": 0.81, "magnetic_order": "antiferromagnetic", "kind_of_order_is_decided_in_this_method": false}, "notes_on_the_results": {"notes": ["The gap with spin–orbit coupling is HSE06's, less the 0.03 eV that the coupling takes from the gap in r²SCAN+rVV10 on this structure.", "The remaining notes are on the crystal's structure and ground state.", "The crystal's relaxation moved far from the starting structure.", "Started from a learned potential's guess instead, DFT relaxes the crystal into another form, with space group P1 and 30.35 Å³ per atom, which is 21 meV per atom lower, and which the energy above the hull doesn't count.", "The magnetic order is undecided, since the lowest states are too close to rank with confidence.", "The gap depends on the order: in r²SCAN+rVV10 and on the same k-points, another state, with a net moment of 1.0 μB per formula unit, has a gap that is 0.10 eV narrower."]}, "run_times": {"this_property": ["HSE06 single point with band energies (18 atoms, 12 k-points, bands at 8 k-points, spin-polarised): 2.7 min on 16 vCPUs (Intel Xeon)."]}}